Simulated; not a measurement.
{"formula": "MnPt6Sb", "space_group": "P4/mmm", "property": "orbital make-up of the electronic states", "method": {"name": "r²SCAN, with Löwdin's projections of the states", "program": "our DFT code", "known_error": "In our tests on 61 crystals, our DFT code and VASP agreed within 0.05 eV on a centre and 1 point on a share nine times in ten, but another choice of orbitals often changes a share by 10 to 60% of itself, and typically moves a centre by 0.1 eV, or by 0.3 for an early metal's d and 0.7 for a metal's p."}, "notes": ["Our DFT code projects the states on free atoms' orbitals, made orthogonal by Löwdin's method, and our own script averages over energy, so counts and shares are approximate.", "A shell's centre is the mean energy of the middle 80% of its filled states, over all its element's atoms, and its marks are the means around their 10% and 90% points. Its count includes its share of the bonds, so a formally empty shell has one too.", "Energies are from the Fermi level, and states are counted down to −12 eV, or −17 for Sb 5s and Sb 5p. A shell may have gaps between its marks, so its centre is a mean and needn't be a level. Weight in a distant band can pull a mark far out, and the centre too.", "Densities of states are of both spins, and are converged to about 5%, except beside narrow peaks and in dips. Those at the Fermi level are averaged over about 0.1 eV, so beside a steep edge they take in its tail.", "The rest of the states lies in shells that aren't named, such as most elements' outer s, or in no orbital, as between the atoms. Most metals' empty p shells aren't projected on, so their neighbours' counts and shares take in part of that weight.", "These states are calculated without spin–orbit coupling, which would split Pt 5d and Sb 5p.", "The remaining notes are on the crystal's structure and ground state.", "r²SCAN can give a metal moments that are too large, or that the real one lacks, and can choose the wrong order."], "structure": {"cell": {"a": 3.97, "c": 8.013}, "sites": [["Mn", "1a", 0, 0, 0], ["Pt", "1c", 0.5, 0.5, 0], ["Pt", "1d", 0.5, 0.5, 0.5], ["Pt", "4i", 0, 0.5, 0.2407], ["Sb", "1b", 0, 0, 0.5]], "relaxed_in": "r²SCAN", "starting_structure": "a calculated one from the Alexandria database"}, "values": {"filled_shells": {"Mn 3d": {"electrons_per_atom": 5.4, "centre_eV": -2.91, "lower_mark_eV": -5.1, "upper_mark_eV": -1.0}, "Pt 5d": {"electrons_per_atom": 9.0, "centre_eV": -3.45, "lower_mark_eV": -5.9, "upper_mark_eV": -1.1}, "Sb 5s": {"electrons_per_atom": 1.7, "centre_eV": -10.14, "lower_mark_eV": -12.5, "upper_mark_eV": -1.6}, "Sb 5p": {"electrons_per_atom": 3.0, "centre_eV": -5.83, "lower_mark_eV": -8.0, "upper_mark_eV": -2.0}}, "states_at_the_fermi_level_per_eV_per_atom": 0.48, "mean_states_per_eV_per_atom_in_ranges_from_the_fermi_level": {"−1.5 to 0 eV": 0.9, "−0.3 to 0 eV": 0.65, "0 to 0.3 eV": 0.43, "0 to 1.5 eV": 0.44}, "shares_at_the_fermi_level_percent": {"Pt 5d": 88, "Mn 3d": 2, "Sb 5p": 2, "the rest": 7}, "states_at_the_fermi_level_per_eV_per_atom_of_its_element": {"Mn 3d": 0.093, "Pt 5d": 0.56, "Sb 5s": 0.008, "Sb 5p": 0.089}}, "ground_state": {"method": "r²SCAN", "program": "our DFT code", "energy_above_hull_meV_per_atom": 35, "magnetic_order": "antiferromagnetic"}, "notes_on_the_results": {"notes": ["Within 1.5 eV of the Fermi level the density of states, per eV and atom and averaged over about 0.1 eV, is highest (1.33) at −1.20 eV. Within 1.5 eV of the Fermi level it is lowest (0.24) at +0.50 eV."]}, "run_times": {"this_property": ["Our DFT code, r²SCAN single point with density of states (16 atoms, 243 k-points, 1,156-point k-mesh for the density of states, spin-polarised): 52 s on 16 vCPUs (AMD EPYC)."]}}